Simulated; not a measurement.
{"formula": "Ba(OH)Br", "space_group": "Pnma", "property": "point defect", "of": {"defect": "S on Br's site"}, "method": {"name": "r²SCAN supercell at one k-point, searched from several starting structures in PBEsol, corrected for its size, and set against HSE06's band edges", "program": "VASP 6.6.1, with our DFT code for the band edges and the permittivity, and pydefect 0.10.1 for the correction", "known_error": "Twenty-four acceptors' levels were 0.26 eV from measured ones on average, and mostly too deep; formation energies were 0.5 eV off for Schottky and Frenkel pairs, nearly all in halides, and a like calculation of neutral oxygen vacancies was 0.8 eV off."}, "notes": ["Charges from +3 to −1 were calculated, in a supercell of 64 atoms whose images lie 11.6 Å apart. There, at one mean-value k-point, away from Γ, VASP relaxed 17 defect structures with PBEsol, and then, with r²SCAN, the best at each charge that the defect held. A relaxation stops, often at its first step in the second functional, once it is predicted to gain under 4 meV more in the first or 8 meV in the second, and that gain is counted. One that runs out of steps may have up to 50 meV left. The size correction (after Kumagai and Oba) uses a static permittivity of 7.3 to 12.3 by axis.", "Only the nearest neighbours are listed, so longer bonds may be left out.", "The remaining notes are on the crystal's structure and ground state.", "The gap in r²SCAN is typically 20 to 30% too narrow, by our tests."], "caution": "Some of these results are doubtful; see the notes after them.", "structure": {"cell": {"a": 7.606, "b": 4.391, "c": 10.523}, "sites": [["Ba", "4c", 0.1966, 0.25, 0.0919], ["O", "4c", 0.3612, 0.25, 0.4624], ["H", "4c", 0.2645, 0.25, 0.4032], ["Br", "4c", 0.4654, 0.25, 0.8227]], "relaxed_in": "r²SCAN", "starting_structure": "a calculated one from the Materials Project"}, "values": {"stable_charges": null, "transition_levels": null, "formation_energy_with_fermi_level_at_valence_band_top_eV": null, "formation_energy_with_fermi_level_in_mid_gap_eV": null}, "ground_state": {"method": "r²SCAN", "program": "our DFT code", "energy_above_hull_meV_per_atom": 0, "magnetic_order": "none"}, "notes_on_the_results": {"notes": ["The band edges are HSE06's, by our DFT code, 5.7 eV apart. Aligned by the mean electrostatic potential, HSE06's valence-band top lies 0.63 eV below r²SCAN's, and its conduction-band bottom 0.12 eV above r²SCAN's, whose gap is 5.00 eV with the supercell's settings. Unless it is said below, a deep level stays put while those edges move, so its depth changes by that edge's shift.", "The defect's levels aren't settled, since at a charge of +3 and +2 the whole cell rearranged. Started from the same rearrangement, the perfect supercell gains nothing that matters in PBEsol, so the rearrangement is the defect's own, and reaches too far for this cell.", "The study goes on without counting those runs of the defect, so none of the numbers below is settled. As the Fermi level rises through the gap, the defect's charge goes from +3 to +1, then 0, then −1. (+3/+1) lies 0.37 eV above the valence-band top and 5.37 eV below the conduction-band bottom. It takes more than one electron at once (negative U), and there the charge +2 lies 0.61 eV higher. (+1/0) lies 1.47 eV above the valence-band top and 4.28 eV below the conduction-band bottom. (0/−1) lies 2.16 eV above the valence-band top and 3.59 eV below the conduction-band bottom. A missing state could only deepen the acceptor level.", "At a charge of −1, it has 2 H at 2.58 Å and 5 Ba at 3.28 to 3.34 Å, where Br had 2 H at 2.93 Å and 5 Ba at 3.50 Å. At a charge of 0, with one unpaired electron and 86% of the atoms' spin on one S, it has 5 H at 3.15 to 3.82 Å, 5 Ba at 3.36 to 3.72 Å, 6 O at 3.73 to 3.82 Å and 1 Br at 3.75 Å, where Br had 3 H at 2.93 to 3.67 Å, 5 Ba at 3.50 Å and 4 O at 3.63 to 3.87 Å, and lies 0.3 Å off the site. At a charge of +1, it has 1 Br at 2.23 Å and 4 Ba at 3.39 to 3.53 Å, where Br had 2 H at 2.93 Å and 5 Ba at 3.50 Å (of which 1 Ba is now 4.38 Å away and 2 H are now 3.61 Å away), and lies 0.9 Å off the site, and one Br atom has moved 1.0 Å towards the defect's site. At a charge of +3, it has 2 H at 1.93 to 2.47 Å, 1 Br at 2.24 Å and 2 Ba at 3.29 to 3.39 Å, where Br had 2 H at 2.93 Å and 5 Ba at 3.50 Å (of which 3 Ba are now 3.95 to 4.95 Å away), and lies 1.6 Å off the site, and one H atom has moved 2.0 Å off its site, and two O have formed a bond of 1.47 Å.", "Formation energy, not settled: 1.19 eV with the Fermi level in mid-gap (−0.32 eV at the valence-band top and −1.68 eV at the conduction-band bottom), under the conditions of growth that favour the defect most, with chemical potentials, counted from the elements at 0 K, of −1.51 eV for S and −2.34 eV for Br, in equilibrium with H₂ gas at 1000 K and 1 bar, solid BaS from the Materials Project and solid BaSO₄ from the Materials Project. Where the energy is below zero, the defect would form until it had moved the Fermi level.", "At a charge of 0 the defect can capture an electron from the conduction-band bottom, which frees 3.59 eV. Its luminescence isn't settled, since its levels aren't, so these numbers are only for information. The atoms then move, by 8.4 amu^½ Å in mass-weighted distance, and give 1.16 eV to phonons, so the emission peaks at 2.43 eV. Of that relaxation, 0.42 eV is the correction for the cell's size, mostly for the ions' polarisation beyond it. The motion and its forces are only those within the cell. By the forces that set off that motion, the phonons' mean energy is 37 meV, and so the Huang–Rhys factor is 31. That makes the band 0.49 eV wide at half its height in the cold, and 0.62 eV at 300 K. The two states' parabolas cross 1.3 eV up, which is the classical barrier to capture without light. Any error in HSE06's gap passes into these energies.", "At a charge of +3 and +2 at least one starting structure didn't settle, or rearranged the whole cell, and is left out.", "These further numbers aren't settled. States at a charge of +3 and +2 aren't counted, since the whole cell rearranged. If they are counted, then by r²SCAN's own states, at +3, +2, +1, 0 and −1, (+3/+2) lies 0.78 eV above the valence-band top, and (+2/+1) lies 1.27 eV above the valence-band top."]}, "run_times": {"this_property": ["Our DFT code, r²SCAN single point (16 atoms, 36 k-points): 8 s on 4 vCPUs (AMD EPYC).", "Our DFT code, HSE06 single point (16 atoms, 20 k-points): 41 s on 16 vCPUs (AMD EPYC).", "Our DFT code, r²SCAN single point with band energies (16 atoms, 72 k-points, bands at 4 k-points): 14 s on 4 vCPUs (AMD EPYC).", "Our DFT code, r²SCAN DFPT Γ-point phonons, permittivity and Born charges with their ground state (16 atoms, 36 k-points, further k-points of its own for the field's response): 35 s on 16 vCPUs (AMD EPYC).", "pydefect, finite-size charge corrections, 24 runs: 1 to 3 s each on 4 vCPUs, summing to 50 s.", "Its runs, timed or not, include those on the perfect crystal, and any on an element, but not those behind its hull of competing phases."]}}